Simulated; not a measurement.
{"property": "core-level binding energies and their shifts (XPS)", "surface": "hydroxylated monoclinic ZrO₂(-111), with 4.5 bridging OH per nm²", "species": "ClF3 (chlorine trifluoride), after a reaction on the surface. It is split into ClF (bonded to the surface's O) and 2 × F (bonded to the surface's Zr). Within the adsorbate 2 Cl–F bonds opened. Within the slab 1 Zr–O bond opened.", "structure_from": "r²SCAN+rVV10 in our DFT code relaxed it, after a search with a learned potential. That search was for the whole adsorbate and met this product on the way, so other products may lie lower, and the barrier to it wasn't calculated. In that functional it lies at -3.01 eV from the clean slab and the free adsorbate.", "series": ["Core levels of the products of the adsorption of fluorinating gases on hydroxylated monoclinic ZrO₂(-111), with 4.5 bridging OH per nm², changing the gas", "Core levels of the products of the adsorption of the compounds MF3 on hydroxylated monoclinic ZrO₂(-111), with 4.5 bridging OH per nm², changing the central atom M", "Core levels of the products of the adsorption of ClF3 on hydroxylated crystalline oxides, changing the oxide", "Core levels of the products of the adsorption of ClF3 on monoclinic ZrO₂(-111), changing how the surface is ended"], "slab": "The slab was cut from the bulk crystal, with 3 trilayers, of which the lowest is held. Water was split on it, at places that were sought with the learned potential PET-MAD and ranked in r²SCAN+rVV10. Its back has the same ending, which is held too. Here its cell has 12 H, 78 O, 36 Zr, Cl and 3 F in all, on 1.33 nm², which makes 0.75 of the added species per nm². Every OH bridges two Zr, whereas half of those on the like face of HfO₂ are terminal, so the two differ in their sites as well as their cation.", "definition": "A binding energy is the energy that takes one electron out of that atom's core shell, with the other electrons relaxed and the nuclei held, as in the main line of an X-ray photoelectron spectrum (XPS). It counts from the clean face's vacuum level, with the substrate's own lines held where they are on the clean face, as spectra are aligned in practice. A measured spectrum counts from the sample's Fermi level, and so lies several eV lower, so it's the distances between the lines here, the substrate's included, that compare with one. A shift is this line less the other, so that a positive one is a higher binding energy. Its initial-state part is the change in the depth of the shell's Kohn–Sham level without a hole, and its final-state part is the rest, which is negative where the hole is better screened. Satellites, multiplets and vibrations are left out.", "method": "Plane-wave PAW DFT in VASP 6.6.1, in r²SCAN, HSE06 and PBEsol, all on that one structure, with a cutoff of 450 eV, real-space projectors, Gaussian smearing of 0.05 eV, the Γ point, and the Coulomb kernel cut off across the vacuum. The PAW files are H, O, Zr_sv, Cl_GW and F. Each energy is the difference of two self-consistent total energies, with and without the hole (ΔSCF). The hole is spherical and has no spin, and the rest of the core is frozen. The runs have no spin. The electron leaves the slab. Our own classical correction turns the thin slab, with a hole in every cell, into a thick solid with one hole. It treats the hole as a charge in a layered dielectric (after Komsa and Pasquarello, Phys. Rev. Lett. 110, 095505, 2013), whose permittivity is the slab's own answer to a field in r²SCAN. With a hole the bands' fillings are held, with few or no empty bands, so VASP's warnings of too few bands and of their order are expected. The energy is minimised until a step gains under 3 meV, or for at most 16 steps (twice, if those still gain over 30), in PBEsol from the ground state's orbitals, and then in each other functional from the last one's. That aims at the state which grows out of the ground state, though where the hole pulls an empty level down, electrons can drift into it. Charges are Bader's, from critic2, and count the hole's own. They're only a rough guide to a shift, since a hole makes its atom's basin swell, and the border between two atoms of one element moves easily. So a species' gain of Bader electrons overstates what the hole draws from the slab, most of all where its atom is bonded to the surface. A bond here is a distance within about 0.4 Å of the sum of two covalent radii.", "scale": "The calculation gives only differences, so each functional is made to match one measured line of each element, which no shift depends on: Cl 2p3/2 at 207.39 eV in HCl gas (as given by Beach, 1985); F 1s at 694.31 eV in HF gas (as given by Beach, 1985); Zr 3d5/2 at 178.8 eV from the Fermi level in zirconium (as given by the X-Ray Data Booklet), with HSE06 made to match r²SCAN on ZrCl4 gas instead; O 1s at 539.9 eV in H2O gas (as given by Ozaki et al., 2016). ", "known_errors": "Our lab check was on OH, water and small molecules on oxides, half of them on TiO₂. r²SCAN missed 14 measured shifts between two lines of one element in one sample by 0.30 eV on average, or 11% of their mean size (HSE06 by 0.31 eV and PBEsol by 0.29 eV), and by 1.1 at most, and had the right sign in 14 of the 14 of 0.2 eV or more. It missed 4 distances between lines of unlike elements by 0.34 eV on average, or 0.16% (HSE06 by 0.26 eV and PBEsol by 0.53 eV), and by 0.5 at most. That met our own marks. It had no case like this one, with such a species on this sort of substrate, so these values' errors may be larger. A transition metal's own line in a compound is less sure: r²SCAN missed 6 measured shifts of Ti, Cr, Fe and Co between gases by 0.45 eV on average, or 18% (HSE06 by 0.30 eV). The scale of Zr is set in a metallic crystal, and carries over to other materials less well. On such scales r²SCAN's binding energies of gases were off from measurements by -0.1 to +0.1 eV for Sn, -1.2 to -0.3 eV for Ti, -1.1 to -0.3 eV for Cr, +0.3 to +0.4 eV for Fe and +0.2 to +0.9 eV for Co (at most 0.3%), and no other element was tested. A distance between such a line and another element's has that error too, and shifts between like compounds should be surer. On the molecules by which we chose the PAW files, r²SCAN's shifts differed on average from those of all-electron PySCF, whose whole core relaxes, by 0.09 eV for Cl (3%; 7 molecules; 0.03 eV in the final-state part alone), 0.03 eV for F (3%; 8 molecules; 0.01 eV in the final-state part alone), 0.05 eV for Zr (2%; 4 molecules; 0.05 eV in the final-state part alone) and 0.03 eV for O (2%; 8 molecules; 0.05 eV in the final-state part alone). In tests on a few insulators and semiconductors, a line moved by 0.03 eV on average and 0.16 at most with the holes twice as far apart, at the same coverage (21 holes, in PBEsol); by 0.03 eV on average and 0.10 at most with a thicker slab (9 holes, in PBEsol); by 0.01 eV on average and 0.08 at most with a finer k-mesh (15 holes, in PBEsol); by 0.03 eV on average and 0.13 at most with a cutoff of 600 eV and exact projectors (9 holes, in r²SCAN). Between our thin slabs of one compound, the distance of the substrate's own lines from each other varies by up to about 0.4 eV (0.7 in SrTiO₃). No shift of a surface species from a free molecule was checked against measurements, and such a one also has the error of the face's vacuum level. The lines are for this coverage, and include the field of the species in the other cells. In three PBEsol tests outside metals, a quarter of the coverage moved a line by 0.14 to 0.37 eV, or 14 to 27% of the species' change to the vacuum level. A line also depends on its structure: bonds 0.02 Å shorter moved one molecule's Hf 4f by 0.22 eV.", "substrate": {"about": "Its own lines are of a hole on one atom near the clean slab's middle, which is only 5 Å under its outermost atoms, moved by their initial-state shifts to the mean of that element's atoms there.", "binding_energy_eV": {"Zr 3d5/2": {"r²SCAN": 186.1, "HSE06": 186.12, "PBEsol": 185.78}, "O 1s": {"r²SCAN": 534.66, "HSE06": 534.63, "PBEsol": 534.83}}, "standard_deviation_of_those_atoms'_levels_in_r²SCAN_eV": {"Zr": 0.05, "O": 0.22}, "electronic_permittivity_in_the_slab's_middle_in_r²SCAN": 4.8, "change_of_the_vacuum_level_from_the_clean_face's_in_r²SCAN_eV": 0.75}, "lines": [{"line": "Cl 2p3/2", "atom": "Cl1", "which_is": "Cl in ClF, bonded to F, and to 2 O of the surface", "atoms_like_it_with_itself": 1, "bond_lengths_ang": {"F": [1.88], "surface O": [1.73, 1.78]}, "height_over_the_clean_face's_outermost_heavy_atom_ang": 1.0, "doubt": "Its energy was slow to settle, probably as electrons drifted into a level that the hole pulls down. So every functional's value may include some or all of that transfer, and a measured line may be split, or lie higher. ", "binding_energy_eV": {"r²SCAN": 207.89, "HSE06": 208.46, "PBEsol": 207.77}, "shifts": [{"from": "free ClF3's Cl bonded to 3 F", "eV": {"r²SCAN": -4.9, "HSE06": -4.66, "PBEsol": -4.81}, "initial-state_part_in_r²SCAN_eV": -2.14, "final-state_part_in_r²SCAN_eV": -2.76}], "in_r²SCAN": {"bader_charge_without_and_with_the_hole_e": [1.04, 1.01], "species'_gain_of_bader_electrons_with_the_hole": 0.79, "correction_for_the_hole's_images_already_included_eV": 2.43}}, {"line": "F 1s", "atom": "F2", "which_is": "F, bonded to Zr of the surface", "atoms_like_it_with_itself": 2, "bond_lengths_ang": {"surface Zr": [1.97]}, "hydrogen_bonds": ["accepted from O, 2.10 Å from the H"], "height_over_the_clean_face's_outermost_heavy_atom_ang": 0.3, "binding_energy_eV": {"r²SCAN": 688.59, "HSE06": 688.53, "PBEsol": 688.62}, "shifts": [{"from": "free ClF3's F bonded to Cl (the mean of 3 such atoms, at 693.16 eV in r²SCAN, which lie from 692.35 to 694.77)", "eV": {"r²SCAN": -4.57, "HSE06": -4.58, "PBEsol": -4.55}, "initial-state_part_in_r²SCAN_eV": -3.21, "final-state_part_in_r²SCAN_eV": -1.36}], "in_r²SCAN": {"bader_charge_without_and_with_the_hole_e": [-0.74, 0.0], "species'_gain_of_bader_electrons_with_the_hole": 0.22, "range_of_the_like_atoms'_initial-state_shifts_from_this_one_eV": [0.0, 0.07], "correction_for_the_hole's_images_already_included_eV": 2.4}}, {"line": "F 1s", "atom": "F3", "which_is": "F in ClF, bonded to Cl", "atoms_like_it_with_itself": 1, "bond_lengths_ang": {"Cl": [1.88]}, "height_over_the_clean_face's_outermost_heavy_atom_ang": 2.8, "binding_energy_eV": {"r²SCAN": 688.06, "HSE06": 687.94, "PBEsol": 688.21}, "shifts": [{"from": "free ClF3's F bonded to Cl (the mean of 3 such atoms, at 693.16 eV in r²SCAN, which lie from 692.35 to 694.77)", "eV": {"r²SCAN": -5.1, "HSE06": -5.17, "PBEsol": -4.97}, "initial-state_part_in_r²SCAN_eV": -3.03, "final-state_part_in_r²SCAN_eV": -2.07}], "in_r²SCAN": {"bader_charge_without_and_with_the_hole_e": [-0.57, 0.04], "species'_gain_of_bader_electrons_with_the_hole": 0.44, "correction_for_the_hole's_images_already_included_eV": 2.71}}, {"line": "Zr 3d5/2", "atom": "Zr4", "which_is": "surface Zr bonded to 6 O, and to F of the species", "atoms_like_it_with_itself": 2, "bond_lengths_ang": {"O": [2.08, 2.09, 2.12, 2.13, 2.28, 2.33], "species F": [2.06]}, "height_over_the_clean_face's_outermost_heavy_atom_ang": -1.5, "binding_energy_eV": {"r²SCAN": 186.22, "HSE06": 186.24, "PBEsol": 185.91}, "shifts": [{"from": "the substrate's own line", "eV": {"r²SCAN": 0.12, "HSE06": 0.12, "PBEsol": 0.13}, "initial-state_part_in_r²SCAN_eV": -0.07, "final-state_part_in_r²SCAN_eV": 0.19}], "in_r²SCAN": {"bader_charge_without_and_with_the_hole_e": [2.69, 2.76], "range_of_the_like_atoms'_initial-state_shifts_from_this_one_eV": [0.0, 0.13], "correction_for_the_hole's_images_already_included_eV": 2.25}}, {"line": "O 1s", "atom": "O5", "which_is": "surface O bonded to 3 Zr, and to Cl of the species", "atoms_like_it_with_itself": 1, "bond_lengths_ang": {"Zr": [2.31, 2.33, 2.45], "species Cl": [1.78]}, "height_over_the_clean_face's_outermost_heavy_atom_ang": -0.8, "binding_energy_eV": {"r²SCAN": 536.09, "HSE06": 536.14, "PBEsol": 536.19}, "shifts": [{"from": "the substrate's own line", "eV": {"r²SCAN": 1.43, "HSE06": 1.51, "PBEsol": 1.36}, "initial-state_part_in_r²SCAN_eV": 1.41, "final-state_part_in_r²SCAN_eV": 0.02}], "in_r²SCAN": {"bader_charge_without_and_with_the_hole_e": [-1.03, -0.67], "correction_for_the_hole's_images_already_included_eV": 2.44}}, {"line": "O 1s", "atom": "O6", "which_is": "surface O bonded to H and Zr, and to Cl of the species", "atoms_like_it_with_itself": 1, "bond_lengths_ang": {"H": [0.98], "Zr": [2.34], "species Cl": [1.73]}, "height_over_the_clean_face's_outermost_heavy_atom_ang": 0.8, "doubt": "Its energy was slow to settle, probably as electrons drifted into a level that the hole pulls down. So every functional's value may include some or all of that transfer, and a measured line may be split, or lie higher. ", "binding_energy_eV": {"r²SCAN": 538.41, "HSE06": 538.64, "PBEsol": 538.3}, "shifts": [{"from": "the substrate's own line", "eV": {"r²SCAN": 3.75, "HSE06": 4.0, "PBEsol": 3.47}, "initial-state_part_in_r²SCAN_eV": 3.16, "final-state_part_in_r²SCAN_eV": 0.59}], "in_r²SCAN": {"bader_charge_without_and_with_the_hole_e": [-0.96, -0.69], "correction_for_the_hole's_images_already_included_eV": 2.48}}], "agreement_of_the_functionals": {"shifts_whose_sign_they_agree_on": 6, "shifts_whose_sign_they_disagree_on": 0, "their_mean_span": "0.20 eV, or 6% of the shifts' mean size"}, "clean_face's_top_atoms'_binding_energies_in_r²SCAN_eV": ["O bonded to H and 2 Zr, 0.0 Å deep: 535.68", "O bonded to H and 2 Zr, 0.3 Å deep: 536.22", "Zr bonded to 7 O, 1.2 Å deep: 186.55", "O bonded to 3 Zr, 1.2 Å deep: 534.07", "Zr bonded to 6 O, 1.7 Å deep: 185.88", "O bonded to 4 Zr, 2.6 Å deep: 534.58", "Zr bonded to 7 O, 2.0 Å deep: 186.24", "O bonded to 3 Zr, 1.8 Å deep: 534.34", "O bonded to 3 Zr, 2.8 Å deep: 534.17"], "structure": {"about": "In Å, with z along the outward normal. The atoms with lines are numbered, and the rest of the species and the slab's nearest atoms follow.", "cell_ang": [[11.97, 0.0, 0.0], [-4.981, 11.115, 0.0], [0.0, 0.0, 23.0]], "atoms": ["Cl1 0.00 0.00 0.00", "F2 -2.68 -0.10 -0.70", "F3 0.24 0.51 1.79", "Zr4 0.16 -2.21 -2.45", "O5 -0.25 -0.02 -1.77", "O6 -0.24 1.70 -0.18", "F 0.41 -2.13 -0.41", "H -0.07 1.99 0.74", "Zr -2.52 0.32 -2.62", "O -1.17 -3.73 -1.95", "O 2.10 -1.51 -2.79", "H -3.53 -2.02 -0.80", "O 0.09 -2.52 -4.54", "O 1.36 -3.96 -2.28", "O -1.89 -1.59 -3.25", "Zr 0.68 2.03 -2.31", "O -4.47 -0.27 -2.61", "O -1.15 1.87 -3.45", "O -0.46 3.81 -1.91", "O 2.36 0.96 -1.34", "O -4.05 -2.69 -1.28", "O 1.64 1.12 -3.83", "O -3.54 2.16 -2.55", "H 2.85 1.33 -0.60", "H 3.64 -1.57 -0.57", "Zr 3.28 -3.31 -2.72", "Zr -0.17 -5.58 -2.23", "Zr -2.96 -3.62 -2.98", "Zr -1.64 -1.55 -5.39", "O 2.05 3.55 -2.22"]}, "run_times": ["the ground state of a slab in VASP, in PBEsol and then r²SCAN and then HSE06, with its answer to a field (130 atoms): 3,302 s on 16 vCPUs (AMD EPYC).", "a core hole of a slab in VASP, in PBEsol and then r²SCAN and then HSE06, 6 runs (130 atoms): 1,935 to 2,452 s each on 16 vCPUs (AMD EPYC, Intel Xeon)."]}